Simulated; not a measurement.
{"formula": "Ba2YBiO6", "space_group": "R-3", "property": "effective masses", "method": {"name": "r²SCAN without spin–orbit coupling or phonons, as the bare bands' conductivity masses, averaged over each edge's carriers at 300 K", "program": "The DFT code and BoltzTraP2 26.3.1", "known_error": "In our tests against HSE06 with spin–orbit coupling, r²SCAN's mean masses were 8% off for the electrons of 12 semiconductors and 13% off for the holes of nine, which were mostly too light."}, "notes": ["A carrier's mass is the harmonic mean over directions.", "The distance to the next band is the least at one k-point, among the states within 0.1 eV of the edge.", "Spin–orbit coupling on its heavy atoms can change the masses markedly.", "Coordinates of k are in the reciprocal axes of the conventional cell.", "The remaining notes are on the crystal's structure and ground state.", "The gap in r²SCAN is typically 20 to 30% too narrow, by our tests."], "structure": {"cell": {"a": 6.09, "c": 14.818}, "sites": [["Ba", "6c", 0, 0, 0.2505], ["Y", "3a", 0, 0, 0], ["Bi", "3b", 0, 0, 0.5], ["O", "18f", 0.011, 0.4622, 0.2479]], "relaxed_in": "r²SCAN", "starting_structure": "a calculated one from the Alexandria database"}, "values": {"electron_mass_mₑ": 0.56, "electron_masses_by_direction_mₑ": {"in the ab plane": 0.55, "along c": 0.57}, "electron_density_of_states_mass_mₑ": 1.1, "effective_density_of_conduction_states_at_300_K_per_cm3": 3.1e+19, "conduction_bottom_at": "zone-boundary point k = (0, 0.5, 1)", "distance_to_the_next_conduction_band_eV": 2.86, "hole_mass_mₑ": 2.7, "hole_masses_by_direction_mₑ": {"in the ab plane": 2.7, "along c": 2.8}, "hole_density_of_states_mass_mₑ": 9.4, "effective_density_of_valence_states_at_300_K_per_cm3": 7.2e+20, "valence_top_at": "zone-boundary point k = (0, 0.5, 1)", "distance_to_the_next_valence_band_eV": 0.0}, "ground_state": {"method": "r²SCAN", "program": "dft", "energy_above_hull_meV_per_atom": 0, "magnetic_order": "none"}, "run_times": {"this_property": ["r²SCAN single point with band energies, 2 runs (10 atoms, 4×4×4 k-mesh): 6 s (bands at 1 k-point) and 12 s (bands at 60 k-points) on 4 vCPUs (AMD EPYC).", "r²SCAN single point with band energies, 4 runs (10 atoms, 4×4×4 k-mesh): from 9 s (bands at 271 k-points) to 13 s (bands at 320 k-points) on 16 vCPUs (AMD EPYC), summing to 44 s.", "BoltzTraP2, band interpolation and Boltzmann transport (10 atoms, 7 bands, 576 irreducible k-points): 10 s on 4 vCPUs (AMD EPYC).", "Together these used 14 vCPU-minutes."]}}